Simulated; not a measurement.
{"formula": "YFeNi4", "space_group": "Cmmm", "property": "magnetic ground state among collinear orders", "method": {"name": "r²SCAN", "program": "dft", "known_error": "On metals of V to Ni other than oxides and halides in our tests, it told rightly whether a magnet has a net moment or is an antiferromagnet in 82 of 96, made strong magnets' net moments 14% too large on average, and gave moments to 13 of 22 that have no magnetic order. Its competing phases and elements may have used any of our builds. Put on one zero, their energies agreed within 0.13 meV per atom in nine of ten, but about one magnetic run in fifty ended in another state."}, "notes": ["The moments are spins alone, and a site's is that within a sphere whose radius is about 0.4 of its atom's shortest bond.", "A label such as Ni1 counts that element's sites, in the structure's order.", "Moments that are too large can reverse the polarisation's sign, as they do in iron.", "In our tests r²SCAN made most magnetic metals' net moments too large, a few by over half. A weak moment can be several times too large, and even a large one may not be real."], "caution": "Some of these results are doubtful; see the notes after them.", "values": {"magnetic_order": "ferromagnetic", "kind_of_order_is_decided_in_this_method": true, "net_moment_μB_per_formula_unit": 4.34, "magnetisation_T": 0.62, "site_moments_μB": {"Y": -0.14, "Fe": 2.97, "Ni1": 0.56, "Ni2": 0.49}, "spin_polarisation_at_fermi_level_percent": -40, "list_of_orders": [{"order": "parallel spins", "energy_meV_per_magnetic_atom": 0}, {"order": "spins opposed in none of the Fe–Fe pairs at 3.95 Å and 1/4 at 4.84 Å", "energy_meV_per_magnetic_atom": 33}, {"order": "spins opposed in none of the Fe–Fe pairs at 3.95 Å and half at 4.84 Å", "energy_meV_per_magnetic_atom": 60}, {"order": "spins opposed in all of the Fe–Fe pairs at 3.95 Å and none at 4.84 Å", "energy_meV_per_magnetic_atom": 84}]}, "measured": ["Measured on YFeNi4 (P6/mmm): saturation moment per atom 0.597 μB.", "Measured on YFeNi4 (alloy, P6/mmm): saturation moment per atom 0.6667 μB (4 K, magnetometry up to 21 kOe)."], "structure": {"cell": {"a": 4.983, "b": 8.292, "c": 3.956}, "sites": [["Y", "2a", 0, 0, 0], ["Fe", "2c", 0.5, 0, 0.5], ["Ni", "4f", 0.25, 0.25, 0.5], ["Ni", "4i", 0, 0.3352, 0]], "relaxed_in": "r²SCAN", "starting_structure": "a guess, made by putting other elements into another crystal's structure, and relaxing or resizing it with learned potentials"}, "ground_state": {"method": "r²SCAN", "program": "dft", "energy_above_hull_meV_per_atom": 0}, "notes_on_the_results": {"notes": ["By their coarse meshes of k-points, the list's energies can be several meV off.", "The polarisation is averaged over about 0.1 eV, and is negative since it favours the minority spin.", "Learned potentials relaxed some other structures of this formula and put them higher, and DFT didn't calculate them, so one may still be lower.", "This is the lowest state found from nine collinear starts. The list's distances and energies, per magnetic atom, are from rougher runs with fewer k-points, on the structure relaxed from parallel spins. With the two compared states relaxed and with the full k-points, the best other state of short period (spins opposed in none of the pairs at 3.95 Å and half at 4.84 Å) lies 61 meV per magnetic atom higher. An order that turns over less often, as with two layers up and two down, or unevenly, as with one spin in four, lies closer to parallel spins, at +33 meV per magnetic atom in the rougher runs, but isn't counted as the best other state. The list leaves out further states, from +85 up. The atoms that count as magnetic here are all of the Fe and half of the Ni."]}}